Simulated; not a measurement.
{"formula": "LaNiCu2", "space_group": "P-1", "property": "Bader charges", "method": {"name": "r²SCAN, with Bader's analysis of the density", "program": "our DFT code", "known_error": "In our tests on over 100 crystals, our DFT code's and VASP's mean charges of an element differed by 0.01 e in the median, and by about 0.3 e at most, in perchlorates, where our DFT code's match a calculation with all the electrons."}, "notes": ["A Bader charge is not an oxidation state: in a salt it's usually smaller, and in an alloy it also counts how the atoms share the space.", "Our own script averages the atoms' charges, and gives any maximum of the density on a bond between two like atoms of a non-metal or metalloid to those atoms.", "Electrons between the atoms, as in an electride, count as an atom's unless the density has a maximum there."], "structure": {"cell": {"a": 4.816, "b": 5.232, "c": 6.552, "alpha": 95.61, "beta": 106, "gamma": 117.13}, "sites": [["La", "2i", 0.126, 0.4192, 0.2744], ["Ni", "2i", 0.2417, 0.9938, 0.4897], ["Cu", "2i", 0.2714, 0.2499, 0.852], ["Cu", "2i", 0.3982, 0.0229, 0.1616]], "relaxed_in": "r²SCAN", "starting_structure": "a calculated one from the Alexandria database"}, "values": {"mean_charges_e": {"La": 1.34, "Ni": -0.55, "Cu": -0.39}, "mean_basin_volumes_Å3": {"La": 21.4, "Ni": 14.8, "Cu": 16.0}}, "ground_state": {"method": "r²SCAN", "program": "our DFT code", "energy_above_hull_meV_per_atom": 21, "magnetic_order": "none"}, "run_times": {"this_property": ["Our DFT code, r²SCAN single point with Bader charges (8 atoms, 700 k-points): 30 s on 16 vCPUs (AMD EPYC)."]}}